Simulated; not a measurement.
{"fragment": "SiCl2F2", "formula": "SiCl2F2", "face": "IrSi(011)", "about": "Part of a network of reactions for the thermal atomic layer deposition of IrSi on itself. The slab was cut from the crystal at rev-vdW-DF2's lattice (a = 5.556, b = 3.295, c = 6.265 Å), and is 7.4 Å thick, with its lowest 50% of atoms held and Si outermost. In rev-vdW-DF2 it had the lowest surface energy, by only 1 to 3%, of 38 endings of 9 low-index faces that aren't polar, each in its smallest cell, at chemical potentials midway between those of the film's equilibria with its two neighbouring solids. In rev-vdW-DF2's tests of this slab with Cl, CO and an adatom, a finer k-mesh than the energies' moved an energy of adsorption by up to 0.03 eV (1.6%), and more held layers by 0.07 eV (4.1%), where the percentages are of those energies' mean size.", "method": "Plane-wave PAW DFT. rev-vdW-DF2 made the structures and vibrations, from starts that learned potentials proposed, and r²SCAN+rVV10, optB88-vdW and RPBE are single points on those structures. optB88-vdW is close kin to rev-vdW-DF2, so their agreement shows little, and RPBE has no dispersion, so it binds large fragments too weakly. A star marks what is adsorbed. Each fragment is alone in its cell on a clean face, where a film that grows is crowded and rough. Energies are electronic, with no zero-point energy unless they say so. The slab is Ir48Si48, with its lowest 48 atoms held, in a cell of 1.57 nm² by 25 Å, with a dipole correction. Its k-mesh is 2×2 shifted for structures and 2×2 shifted for energies, which are extrapolated from a Gaussian smearing of 0.2 eV. Each energy had a search for lower electronic states. rev-vdW-DF2's also tested for a magnet, and the other methods have spin only where it found one. Free molecules and solids were relaxed in rev-vdW-DF2 too, in cells and meshes of their own, and each method has one cutoff for them and the slab. Atoms count as bonded within 1.22 times the sum of their covalent radii plus 0.1 Å, and hollows of different stacking aren't told apart. Wavenumbers are with the slab held still, so by the reduced mass the stretch of a bond to one of its atoms is too low, by up to about half where that atom is much the lighter.", "search": "The learned potential PET-MAD relaxed 112 starts, which were made by bringing the free molecule down onto the face, so a form that lies behind a barrier isn't among them. It then tried 96 changes to the lowest. Another learned potential relaxed 144 more starts. DFT relaxed 5 of the proposed structures.", "known_errors": ["Against 9 binding energies of H, O and small molecules on Ru, Rh and Ir, derived from measurements, the mean absolute error was 0.33 eV (29% of the mean size) in rev-vdW-DF2, 0.49 (43%) in r²SCAN+rVV10, 0.33 (29%) in optB88-vdW and 0.29 (25%) in RPBE. In rev-vdW-DF2, all of them were too strong. RPBE's error is mostly that of NH₃ and two alkanes, which it binds too weakly or not at all. In rev-vdW-DF2, 7 differences between them of over 0.2 eV (0.61 on average) were 25% off, and 100% had the right sign. So rev-vdW-DF2 missed our pass mark (0.2 eV and 25%, with differences under 50% off and 85% right in sign). Trends between faces are barely tested. No measured case had a halogen, a precursor or a large ligand, or was on Mo or a compound.", "A random 75 early fragments were searched again, about three times as hard and from another seed. In rev-vdW-DF2 that found a state over 0.1 eV lower (3% of a mean formation energy) in 6 of them, by at most 0.8 eV. The larger ones among them had had about 50 to 65 starts on PET-MAD, where later ones have 112."], "adsorption_energy_eV": {"reaction": "SiCl2F2(g) → SiCl2F2*", "rev-vdW-DF2": -0.37, "r²SCAN+rVV10": -0.46, "optB88-vdW": -0.47, "RPBE": 0.23, "range": "0.70 eV, 183% of their mean size (0.10 eV without RPBE)", "signs": "differ, but only by RPBE's"}, "formation_energy_eV": {"reaction": "2 HF(g) + SiH4(g) + 2 HCl(g) → SiCl2F2* + 4 H2(g)", "rev-vdW-DF2": -4.51, "r²SCAN+rVV10": -4.88, "optB88-vdW": -4.76, "RPBE": -3.46, "range": "1.42 eV, 32% of their mean size (0.37 eV without RPBE)", "signs": "agree"}, "desorption": {"about": "Whole, by detailed balance with an ideal gas, assuming that every collision sticks with no barrier, on 15 sites a nm². It may react sooner. The adsorbate's atoms vibrate harmonically on a rigid slab, with imaginary modes and those under 50 cm⁻¹ raised to that, which understates the entropy of what is loosely bound.", "°C": [200, 300, 400], "rev-vdW-DF2_zero_point_change_on_adsorbing_eV": 0.02, "free_energy_of_adsorption_at_10_Pa_eV": {"rev-vdW-DF2": [0.83, 1.06, 1.29], "r²SCAN+rVV10": [0.74, 0.98, 1.21], "optB88-vdW": [0.73, 0.96, 1.2]}, "log10_rate_constant_per_s": {"rev-vdW-DF2": [12.7, 13.1, 13.5], "r²SCAN+rVV10": [11.7, 12.4, 12.8], "optB88-vdW": [11.6, 12.3, 12.7], "range": [1.1, 0.8, 0.8]}, "unbound_at_this_structure_or_too_weakly_bound_for_a_rate_in": ["RPBE"]}, "in_rev-vdW-DF2": {"bonded": "no bond to the slab", "bonds_to_the_slab_Å": "none, and the nearest contact is 3.48 Å", "own_bonds_Å": {"F1–Si2": 1.58, "Si2–F3": 1.59, "Si2–Cl4": 2.02, "Si2–Cl5": 2.02}, "bader_charge_e": -0.05, "bader_charges_e": {"F1": -0.83, "Si2": 3.11, "F3": -0.85, "Cl4": -0.74, "Cl5": -0.74}, "work_function_eV": {"clean": 4.95, "with_it": 4.98}, "largest_move_of_a_slab_atom_Å": 0.01, "wavenumbers_cm-1": "10 17 24 36 37 41 163 194 255 293 305 487 616 865 939", "poses_and_their_eV_above_it_on_the_structures_mesh": [["no bond to the slab", 0.0], ["no bond to the slab", 0.02], ["no bond to the slab", 0.07], ["no bond to the slab", 0.09]], "structure_Å": "F1 0.00 0.00 5.12; Si2 0.05 -0.04 3.53; F3 1.28 -0.94 3.12; Cl4 0.33 1.83 2.83; Cl5 -1.66 -0.88 2.84"}, "run_times": ["a search for a fragment's poses with the learned potential PET-MAD (101 atoms): 418 s on 16 vCPUs (AMD EPYC).", "relaxations with a learned potential, and not DFT (101 atoms): 17 s on one shared H100.", "rev-vdW-DF2 relaxation of a slab, 6 runs (96 to 101 atoms): 55 to 1,186 s each on 16 vCPUs (AMD EPYC, Intel Xeon).", "rev-vdW-DF2 single point on a slab, with a search for lower electronic states, 3 runs (96 to 101 atoms): 29 to 911 s each on 16 vCPUs (AMD EPYC, Intel Xeon).", "r²SCAN+rVV10 single point on a slab, with a search for lower electronic states, 2 runs (96 to 101 atoms): 116 to 238 s each on 16 vCPUs (AMD EPYC, Intel Xeon).", "optB88-vdW single point on a slab, with a search for lower electronic states, 2 runs (96 to 101 atoms): 31 to 103 s each on 16 vCPUs (AMD EPYC, Intel Xeon).", "RPBE single point on a slab, with a search for lower electronic states, 2 runs (96 to 101 atoms): 21 to 72 s each on 16 vCPUs (AMD EPYC, Intel Xeon).", "rev-vdW-DF2 force constants of an adsorbate by finite differences in the DFT code (101 atoms): 1,341 s on 16 vCPUs (Intel Xeon)."]}